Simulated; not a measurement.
{"formula": "Zr8Co2C", "space_group": "C2/m", "property": "plasma frequency and Fermi velocity", "method": {"name": "r²SCAN", "program": "The DFT code and BoltzTraP2 26.3.1", "known_error": "In our tests on 28 metals, its plasma frequencies missed the measured ones by 13% in the median and were mostly too high, most of all in the magnets Fe and FeSn, at 1.7 and 2.6 times the measured."}, "notes": ["BoltzTraP2 interpolated the bands from 1990 irreducible k-points. The sums over the Fermi surface are at 300 K, without spin–orbit coupling. The plasma frequency is Drude's, unscreened. All electrons are taken to have one mean free path λ, which isn't calculated. Correlations that make electrons heavier are left out.", "The remaining notes are on the crystal's structure and ground state.", "r²SCAN puts the magnetic metals Cr, Fe and Co too low in energy beside many of their compounds, so one that has been made can seem unstable, most of all where that element is among its competing phases."], "structure": {"cell": {"a": 16.114, "b": 3.314, "c": 7.923, "beta": 95.34}, "sites": [["Zr", "4i", 0.0926, 0, 0.542], ["Zr", "4i", 0.1479, 0, 0.9854], ["Zr", "4i", 0.2874, 0, 0.6647], ["Zr", "4i", 0.4852, 0, 0.8028], ["Co", "4i", 0.3243, 0, 0.2563], ["C", "2a", 0, 0, 0]], "relaxed_in": "r²SCAN", "starting_structure": "a calculated one from the Alexandria database"}, "values": {"plasma_frequency_eV": 2.7, "rms_fermi_velocity_1e5_m_per_s": 2.41, "resistivity_times_mean_free_path_1e-16_ohm_m2": 17.6, "lowest_plasma_frequency_eV": 1.74, "highest_plasma_frequency_eV": 3.72, "resistivity_times_mean_free_path_along_best_axis_1e-16_ohm_m2": 10.2, "resistivity_times_mean_free_path_along_worst_axis_1e-16_ohm_m2": 35.1}, "ground_state": {"method": "r²SCAN", "program": "dft", "energy_above_hull_meV_per_atom": 50, "magnetic_order": "none"}, "notes_on_the_results": {"notes": ["The plasma frequency is 3.72 eV along b, 2.23 at 2° from c and 1.74 at 2° from the normal to the bc plane, with a root mean square of 2.70. On their own k-mesh, these sums have 0.92 states per eV and atom at the Fermi level.", "The resistivity times λ is 10.2 × 10⁻¹⁶ Ω m² along b, 23.0 at 2° from the normal to the ab plane and 35.1 at 2° from a, with a harmonic mean of 17.6."]}, "run_times": {"this_property": ["r²SCAN single point with band energies, 8 runs (11 atoms, 240 k-points): from 13 s (bands at 104 k-points) to 32 s (bands at 995 k-points) on 16 vCPUs (AMD EPYC), summing to 3.2 min.", "BoltzTraP2, band interpolation and Boltzmann transport, 4 runs (11 atoms, 10 bands): from 4 s (104 irreducible k-points) to 16 s (1,990 irreducible k-points) on 4 vCPUs, summing to 31 s.", "Together these used 54 vCPU-minutes."]}}